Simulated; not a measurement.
{"formula": "LaCu3Te3", "space_group": "R-3", "property": "electric field gradients and quadrupole couplings", "method": {"name": "r²SCAN+rVV10", "program": "dft", "known_error": "In our tests on 74 crystals, 83 quadrupole couplings of various elements lay typically 10% from the measured ones, and within 25% four times in five, though small ones can be far off."}, "notes": ["The gradients are for atoms at rest. Vzz is the tensor's principal value of largest size. A coupling is the size of eQVzz/h, for the isotope's tabulated quadrupole moment Q (Stone, IAEA, INDC(NDS)-0833, 2021).", "Spin–orbit coupling is left out, which can move the gradients at and beside Te. In our tests it moved some heavy elements' by next to nothing, and Bi's in Bi₂Se₃ by over half.", "The remaining notes are on the crystal's structure and ground state.", "r²SCAN+rVV10 puts Cu's and Ag's filled d levels too high, so such a compound's gap is typically 0.6 to 1.1 eV too narrow, and can close.", "With spin–orbit coupling a gap in r²SCAN+rVV10 is usually too narrow, so it needn't be nearer the real one than the gap without."], "caution": "Some of these results are doubtful; see the notes after them.", "values": {"sites": {"La": {"Vzz_1e21_V_per_m2": -0.128, "asymmetry": 0.0, "isotope": "139La", "quadrupole_coupling_size_MHz": 0.638, "highest_NQR_line_MHz": 0.137}, "Cu": {"Vzz_1e21_V_per_m2": -0.85, "asymmetry": 0.25, "Vzz_axis": "at right angles to c", "isotope": "63Cu", "quadrupole_coupling_size_MHz": 4.53, "highest_NQR_line_MHz": 2.29}, "Te": {"Vzz_1e21_V_per_m2": 4.44, "asymmetry": 0.9}}}, "structure": {"cell": {"a": 7.476, "c": 21.628}, "sites": [["La", "6c", 0, 0, 0.166], ["Cu", "18f", 0.0087, 0.3623, 0.6241], ["Te", "18f", 0.0025, 0.3155, 0.4128]], "relaxed_in": "r²SCAN+rVV10", "starting_structure": "a calculated one from the Alexandria database"}, "ground_state": {"method": "r²SCAN+rVV10", "program": "dft", "energy_above_hull_meV_per_atom": 74, "magnetic_order": "none"}, "notes_on_the_results": {"notes": ["By Löwdin's projections, Cu's d orbitals hold 9.83 electrons, and dxy + dx²−y² − (dxz + dyz)/2 − dz² is +0.02, with z along the axis of Vzz. These counts move charge from anions to cations, so they compare only between sites with like neighbours, and to about 0.03 electron. A positive imbalance makes Vzz more positive, but uneven p orbitals, which aren't counted, often outweigh it.", "Where the asymmetry is near 1, Vzz's sign and axis say little."]}, "run_times": {"this_property": ["r²SCAN+rVV10 single point with electric field gradients (14 atoms, 100 k-points): 39 s on 4 vCPUs (AMD EPYC).", "r²SCAN+rVV10 single point (14 atoms, 100 k-points): 52 s on 4 vCPUs (AMD EPYC).", "Together these used 6.1 vCPU-minutes."]}}